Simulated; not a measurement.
{"formula": "Mg2ScHf3N6", "space_group": "C2/m", "property": "orbital make-up of the electronic states", "method": {"name": "r²SCAN, with Löwdin's projections of the states", "program": "our DFT code", "known_error": "In our tests on 61 crystals, our DFT code and VASP agreed within 0.05 eV on a centre and 1 point on a share nine times in ten, but another choice of orbitals often changes a share by 10 to 60% of itself, and typically moves a centre by 0.1 eV, or by 0.3 for an early metal's d and 0.7 for a metal's p."}, "notes": ["Our DFT code projects the states on free atoms' orbitals, made orthogonal by Löwdin's method, and our own script averages over energy, so counts and shares are approximate.", "A shell's centre is the mean energy of the middle 80% of its filled states, over all its element's atoms, and its marks are the means around their 10% and 90% points. Its count includes its share of the bonds, so a formally empty shell has one too.", "What a shell has below the lowest energy that is counted, as in the 2s bands of N, O and F, is left out, so its count can be short.", "Energies are from the Fermi level, and states are counted down to −12 eV. A shell may have gaps between its marks, so its centre is a mean and needn't be a level. Weight in a distant band can pull a mark far out, and the centre too.", "Densities of states are of both spins, and are converged to about 5%, except beside narrow peaks and in dips. Those at the Fermi level are averaged over about 0.1 eV, so beside a steep edge they take in its tail.", "The rest of the states lies in shells that aren't named, such as most elements' outer s, or in no orbital, as between the atoms. Most metals' empty p shells aren't projected on, so their neighbours' counts and shares take in part of that weight.", "The d shell of Sc is wide enough to take in part of the neighbours' states, so its weight in the filled states and at the Fermi level can be too high.", "These states are calculated without spin–orbit coupling, which would split Hf 5d."], "values": {"filled_shells": {"Sc 3d": {"electrons_per_atom": 1.5, "centre_eV": -4.26, "lower_mark_eV": -6.5, "upper_mark_eV": -0.7}, "Hf 5d": {"electrons_per_atom": 2.1, "centre_eV": -5.16, "lower_mark_eV": -7.0, "upper_mark_eV": -2.3}, "N 2p": {"electrons_per_atom": 4.4, "centre_eV": -4.67, "lower_mark_eV": -6.6, "upper_mark_eV": -3.0}}, "states_at_the_fermi_level_per_eV_per_atom": 0.11, "mean_states_per_eV_per_atom_in_ranges_from_the_fermi_level": {"−1.5 to 0 eV": 0.056, "−0.3 to 0 eV": 0.1, "0 to 0.3 eV": 0.14, "0 to 1.5 eV": 0.22}, "shares_at_the_fermi_level_percent": {"Hf 5d": 52, "Sc 3d": 23, "N 2p": 20, "the rest": 5}, "states_at_the_fermi_level_per_eV_per_atom_of_its_element": {"Sc 3d": 0.32, "Hf 5d": 0.24, "N 2p": 0.045}}, "structure": {"cell": {"a": 13.803, "b": 3.178, "c": 6.331, "beta": 103.01}, "sites": [["Mg", "4i", 0.332, 0, 0.6636], ["Sc", "2a", 0, 0, 0], ["Hf", "2c", 0, 0, 0.5], ["Hf", "4i", 0.3316, 0, 0.1698], ["N", "4i", 0.1647, 0, 0.5888], ["N", "4i", 0.1682, 0, 0.0768], ["N", "4i", 0.4981, 0, 0.2529]], "relaxed_in": "r²SCAN", "starting_structure": "a calculated one from the Alexandria database"}, "ground_state": {"method": "r²SCAN", "program": "our DFT code", "energy_above_hull_meV_per_atom": 14, "magnetic_order": "none"}, "notes_on_the_results": {"notes": ["Within 1.5 eV of the Fermi level the density of states, per eV and atom and averaged over about 0.1 eV, is highest (0.35) at the upper end of that range. Unaveraged, it is under 0.002, as in a gap or a very light band, from about −2.13 to −1.43 eV.", "The remaining notes are on the crystal's structure and ground state.", "The ground state's Fermi level lies about 1.5 eV above a gap of about 0.6 eV, with 1 electron between them for every 12 atoms."]}, "run_times": {"this_property": ["Our DFT code, r²SCAN single point with density of states (12 atoms, 726 k-points, 4,851-point k-mesh for the density of states): 81 s on 16 vCPUs (AMD EPYC)."]}}